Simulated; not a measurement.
{"formula": "SrSi", "space_group": "Cmcm", "property": "plasma frequency and Fermi velocity", "method": {"name": "r²SCAN", "program": "The DFT code and BoltzTraP2 26.3.1", "known_error": "In our tests on 28 metals, its plasma frequencies missed the measured ones by 13% in the median and were mostly too high, most of all in the magnets Fe and FeSn, at 1.7 and 2.6 times the measured."}, "notes": ["BoltzTraP2 interpolated the bands from 1112 irreducible k-points. The sums over the Fermi surface are at 300 K, without spin–orbit coupling. The plasma frequency is Drude's, unscreened. All electrons are taken to have one mean free path λ, which isn't calculated. Correlations that make electrons heavier are left out.", "The remaining notes are on the crystal's structure and ground state.", "A crystal with this formula and space group has been made, but this one began from another, predicted structure, and needn't have the same arrangement of atoms."], "structure": {"cell": {"a": 4.82, "b": 13.698, "c": 6.746}, "sites": [["Sr", "4c", 0, 0.0485, 0.25], ["Sr", "4c", 0, 0.7748, 0.25], ["Si", "8f", 0, 0.4139, 0.0697]], "relaxed_in": "r²SCAN", "starting_structure": "a calculated one from the Alexandria database"}, "values": {"plasma_frequency_eV": 2.25, "rms_fermi_velocity_1e5_m_per_s": 3.62, "resistivity_times_mean_free_path_1e-16_ohm_m2": 37.6, "lowest_plasma_frequency_eV": 1.52, "highest_plasma_frequency_eV": 2.61, "resistivity_times_mean_free_path_along_best_axis_1e-16_ohm_m2": 30.2, "resistivity_times_mean_free_path_along_worst_axis_1e-16_ohm_m2": 64.1}, "ground_state": {"method": "r²SCAN", "program": "dft", "energy_above_hull_meV_per_atom": 20, "magnetic_order": "none"}, "notes_on_the_results": {"notes": ["The plasma frequency is 2.61 eV along a, 2.47 along c and 1.52 along b, with a root mean square of 2.25. On their own k-mesh, these sums have 0.41 states per eV and atom at the Fermi level.", "The resistivity times λ is 30.2 × 10⁻¹⁶ Ω m² along c, 32.1 along a and 64.1 along b, with a harmonic mean of 37.6.", "The remaining notes are on the crystal's structure and ground state.", "The crystal lies 20 meV per atom above another structure of this formula, a measured one (COD 1538529) in space group Cmcm too but with its atoms arranged differently."]}, "run_times": {"this_property": ["r²SCAN single point with band energies (8 atoms, 192 k-points, bands at 70 k-points): 30 s on 4 vCPUs (Intel Xeon).", "r²SCAN single point with band energies, 6 runs (8 atoms, 192 k-points): from 9 s (bands at 168 k-points) to 24 s (bands at 320 k-points) on 16 vCPUs, summing to 88 s.", "BoltzTraP2, band interpolation and Boltzmann transport, 4 runs (8 atoms): from 3 s (4 bands, 70 irreducible k-points) to 10 s (5 bands, 1,112 irreducible k-points) on 4 vCPUs (AMD EPYC), summing to 21 s.", "Together these used 27 vCPU-minutes."]}}